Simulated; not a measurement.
{"film": "amorphous Ga–Zn oxide (Ga:Zn = 2:1)", "defect": "one H in an oxygen vacancy", "method": "Plane-wave PAW DFT in VASP 6.6.1, with the potentials In_d, Ga_d_GW, Zn, O and H, at 450 eV, in a periodic amorphous cell of about 72 metal atoms, made self-consistent at the one k-point (¼, ¼, ¼). Each run begins with a rough one in PBEsol, which in a charged cell gives a BRMIX warning, as it starts from neutral atoms. Every run is a single point at a structure that r²SCAN relaxed in our DFT code, in a cell that a learned potential had quenched. A defect's structure is a minimum from a search about one site. It needn't be the lowest there, nor its charge the stable one. The cell has one defect for about 100 O, and a uniform background cancels any charge. Its O are matched to the perfect film's by the least movement, which also names any vacant site, and a distance from the defect is from the nearest of that site and its H. r²SCAN and LAK are meta-GGAs, and HSE06 is a screened hybrid. A quadrupole coupling, as NMR sees it, is C_Q = eQV_zz/h, where V_zz is the largest principal value in size of the electric field gradient at the nucleus, with the atoms at rest and no spin. η is that tensor's asymmetry, from 0 to 1, and near 1 the sign of C_Q means little. Q is 2.85783 for ²H, −25.58 for ¹⁷O, 772 for ¹¹⁵In, 107 for ⁷¹Ga and 122 for ⁶⁷Zn, in mb (Pyykkö, Mol. Phys. 116, 1328, 2018), the last good to 8%. The cores are frozen, so their polarisation is left out. The atoms described are any H, any hydroxyl's O, the nearest metal to any H on metal and, where electrons are trapped, the nearby metal or pair of metals whose spheres gain most s electrons in r²SCAN. Beside an H, those must also match the metals that hold the electrons in our DFT code. If that leaves no O or no metal, the most changed one is added, which is that within 4 Å whose 1s level the defect moves most, up or down. In, Ga and Zn count as bonded to O within 2.65, 2.35 and 2.5 Å, and to H within 2.45, 2.2 and 2.25, and H to O within 1.3.", "film's_making": "The film is modelled by 8 cubic, periodic and stoichiometric cells of 168 atoms, with no surface and no hydrogen of their own. A learned potential cooled each from a melt, at 10 K/ps from 1,900 to 700 K, at no pressure. r²SCAN relaxed the cells to zero pressure, though a cube keeps a shear stress of about 1 GPa, and aged them: it put a vacancy (neutral, and +2) or a proton at each O, or a hydride beside each metal atom, relaxed, undid that and relaxed again, and kept any form that was over 0.04 eV lower with no O–O or metal–metal bond. A wider search can still find lower ones. A sputtered or ALD film isn't made so, and its structure may differ.", "known_errors": "Against PySCF's r²SCAN with all electrons in 11 small molecules, the gradients at In, Ga and Zn were on average 10 to 12% too small with the usual potentials, and 2 to 4% with semicore ones, which free the next s and p shells. With either they were about 4% too small at O, and 3% too large at H. In four cells of amorphous InGaZnO₄, semicore potentials raised In's by 10%, Ga's by 9% and Zn's by 4%. No value here is corrected for that. In five defects' cells with the usual potentials, a cutoff of 600 eV or four k-points moved an element's in r²SCAN by under 1% on average. No larger cell was tried, and no second code has repeated a film.", "lab_check": "Against seven measured couplings of Zn, Ga and O in crystalline oxides and hydroxides, r²SCAN's median miss was 20%, which misses our bar of 15%, LAK's 20% and HSE06's 18%. r²SCAN's were 20 to 26% too small at three Ga, 43% at the one Zn, and up to 17% too large at three O. With semicore potentials, which we tried afterwards, its median miss was 18%. We found none at In or H, or in a film.", "series": "Quadrupole couplings: single H atoms in oxygen vacancies in amorphous Ga–Zn oxide (Ga:Zn = 2:1)", "cell": {"name": "cell 5, site 164", "atoms_with_no_defect": "Ga48 Zn24 O96", "side_Å": 12.79, "film's_density_g/cm³": 5.08}, "charge": "−1", "hydrogen_is": "H on metal", "metals_about_the_vacant_site_in_the_perfect_film": "Ga2Zn", "atoms_within_4_Å_of_the_defect_or_described_below,_by_their_numbers_in_this_cell,_xyz_in_Å": "the vacant site: 0.13 -0.09 -0.07; H 167: 0.00 0.00 0.00; Ga 15: -0.46 1.30 -0.75; Zn 70: -0.96 -1.77 -0.06; O 127: 0.60 -2.32 0.92; Ga 21: 2.06 -1.25 1.01; O 150: 2.46 0.52 1.00; O 72: -0.20 -1.91 -2.12; O 93: -2.49 -0.72 -1.08; O 85: 0.57 2.74 -0.31; O 130: -0.76 0.98 -2.56; O 125: -2.09 1.92 -0.09; Zn 52: 1.47 2.19 1.37; O 136: -2.40 0.03 1.87; O 117: 0.33 1.10 2.92; Ga 46: -1.52 -0.72 -2.67; Ga 44: -3.26 0.46 0.19; Ga 42: -1.52 1.14 3.07; O 116: 3.29 -1.86 -0.25; Zn 60: 3.21 -0.64 -1.91; O 157: -2.50 -2.66 0.85; Ga 26: 1.49 -1.85 -3.23; O 110: 3.38 1.33 -1.87; O 144: 2.58 -1.20 2.88", "about_this_form": ["Its H is bonded as at charge +1, and metals nearby trap the two further electrons. Except in Ga-rich films with no In, such forms nearly always lie over their site's form at +1 in HSE06, even with the Fermi level at the conduction edge."], "nuclei": [{"nucleus": "²H of atom 167", "is": "an H on metal", "neighbours_(and_how_many_O_each_metal_has)": "Ga at 1.57 Å (3 O), Zn at 2.01 Å (4 O); nearest O at 2.57 and 2.71 Å", "C_Q_MHz": {"r²SCAN": 0.076, "LAK": 0.08, "HSE06": 0.077}, "η": {"r²SCAN": 0.22, "LAK": 0.22, "HSE06": 0.22}}, {"nucleus": "¹⁷O of atom 150", "is": "the most changed O within 4 Å", "neighbours_(and_how_many_O_each_metal_has)": "Ga at 1.82 Å (4 O), Ga at 1.88 Å (5 O), Zn at 1.97 Å (5 O)", "from_the_defect_Å": 2.64, "in_the_perfect_film": "Ga at 1.88 Å (4 O), Ga at 1.90 Å (5 O), Ga at 2.14 Å (5 O), Zn at 2.20 Å (5 O)", "moved_from_there_Å": 0.67, "in_the_perfect_film_in_r²SCAN": {"C_Q_MHz": 3.46, "η": 0.57}, "C_Q_MHz": {"r²SCAN": 5.59, "LAK": 5.32, "HSE06": 5.75}, "η": {"r²SCAN": 0.32, "LAK": 0.34, "HSE06": 0.33}}, {"nucleus": "⁷¹Ga of atom 15", "is": "the nearest metal to an H on metal", "neighbours": "O at 1.83, 1.86 and 1.87 Å; H at 1.57 Å; nearest metal Ga at 2.98 Å", "from_the_defect_Å": 1.57, "in_the_perfect_film": "O at 1.81, 1.82, 1.83 and 1.87 Å; nearest metal Zn at 2.93 Å", "moved_from_there_Å": 0.17, "in_the_perfect_film_in_r²SCAN": {"C_Q_MHz": -13.6, "η": 0.88}, "C_Q_MHz": {"r²SCAN": 15.8, "LAK": 15.7, "HSE06": 16.3}, "η": {"r²SCAN": 0.63, "LAK": 0.63, "HSE06": 0.61}}, {"nucleus": "⁷¹Ga of atom 26", "is": "a metal with a share of the trapped electrons", "neighbours": "O at 1.92, 2.02 and 2.03 Å; nearest metal Zn at 2.49 Å", "from_the_defect_Å": 3.87, "in_the_perfect_film": "O at 1.82, 1.86, 1.87 and 1.88 Å; nearest metal Zn at 2.82 Å", "moved_from_there_Å": 1.17, "s_electrons_gained_in_r²SCAN": 0.15, "in_the_perfect_film_in_r²SCAN": {"C_Q_MHz": -23.3, "η": 0.03}, "C_Q_MHz": {"r²SCAN": -31.7, "LAK": -33.1, "HSE06": -33.1}, "η": {"r²SCAN": 0.52, "LAK": 0.51, "HSE06": 0.51}}, {"nucleus": "⁶⁷Zn of atom 60", "is": "a metal with a share of the trapped electrons", "neighbours": "O at 1.98, 2.06 and 2.22 Å; nearest metal Ga at 2.49 Å", "from_the_defect_Å": 3.62, "in_the_perfect_film": "O at 1.93, 1.94, 1.99 and 2.09 Å; nearest metal Ga at 2.89 Å", "moved_from_there_Å": 1.07, "s_electrons_gained_in_r²SCAN": 0.05, "in_the_perfect_film_in_r²SCAN": {"C_Q_MHz": 23.8, "η": 0.5}, "C_Q_MHz": {"r²SCAN": 21.9, "LAK": 22.8, "HSE06": 22.7}, "η": {"r²SCAN": 0.89, "LAK": 0.87, "HSE06": 0.88}}], "other_atoms_within_4_Å": {"columns": "the atom (and its neighbours), its distance from the defect in Å, C_Q in MHz in the perfect film in r²SCAN, the same here in r²SCAN, LAK and HSE06, and η here in r²SCAN", "rows": ["Zn 70 (4 O and 1 H, was 5 O) 2.00 -33.4 32.8 33.5 33.1 0.51", "O 127 (GaZn2, was GaZn3) 2.48 -2.21 5.74 5.26 5.95 0.33", "Ga 21 (4 O) 2.50 33.0 31.1 31.2 32.0 0.79", "O 72 (Ga2Zn2, was Ga2Zn) 2.77 4.92 3.59 3.43 3.72 0.06", "O 93 (Ga2Zn2) 2.81 -4.45 -3.89 -3.69 -4.06 0.52", "O 85 (Ga2Zn) 2.81 5.29 5.17 4.86 5.33 0.48", "O 130 (Ga2Zn) 2.84 6.02 5.62 5.21 5.84 0.32", "O 125 (Ga3) 2.85 5.51 5.13 4.78 5.32 0.43", "Zn 52 (5 O) 2.97 -11.3 -15.2 -15.7 -15.6 0.64", "O 136 (Ga3, was Ga3Zn) 3.05 -3.44 4.69 4.36 4.90 0.87", "O 117 (Ga2Zn) 3.14 5.45 5.43 5.01 5.64 0.72", "Ga 46 (4 O) 3.15 -10.6 -15.2 -15.2 -15.8 0.60", "Ga 44 (5 O) 3.29 15.9 10.7 10.6 11.1 0.80", "Ga 42 (4 O) 3.61 -12.9 10.9 10.8 11.1 0.93", "O 116 (Ga2Zn) 3.62 5.97 6.31 5.97 6.49 0.38", "O 157 (Ga2Zn, was Ga2Zn2) 3.75 3.09 3.58 3.42 3.68 0.58", "O 110 (Ga2Zn) 3.97 4.89 6.23 5.87 6.39 0.27", "O 144 (Ga3, was Ga4) 3.99 3.16 4.83 4.56 5.00 0.50"]}, "run_times": ["r²SCAN ground state, with core levels and field gradients, in VASP, 2 runs (168 atoms): 681 to 853 s each on 16 vCPUs (AMD EPYC).", "LAK ground state, with core levels and field gradients, in VASP (168 atoms): 612 s on 16 vCPUs (Intel Xeon).", "HSE06 ground state, with core levels and field gradients, in VASP (168 atoms): 5,469 s on 16 vCPUs (AMD EPYC)."]}